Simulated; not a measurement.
{"formula": "AcSbOSe2", "space_group": "P4/nmm", "property": "refractive index and optical absorption", "method": {"name": "r²SCAN+rVV10 by independent particles, moved to HSE06's gap, without excitons, local fields, phonons or spin–orbit coupling", "program": "dft"}, "notes": ["Coordinates of k are in the reciprocal axes of the conventional cell.", "The remaining notes are on the crystal's structure and ground state.", "With spin–orbit coupling a gap in r²SCAN+rVV10 is usually too narrow, so it needn't be nearer the real one than the gap without."], "caution": "Some of these results are doubtful; see the notes after them.", "values": {"refractive_index_at_589_nm": null, "onset_of_direct_absorption_at_1_per_μm_eV": null}, "structure": {"origin_choice": 2, "cell": {"a": 4.153, "c": 14.542}, "sites": [["Ac", "2c", 0.25, 0.25, 0.0905], ["Sb", "2c", 0.25, 0.25, 0.6279], ["O", "2a", 0.75, 0.25, 0], ["Se", "2c", 0.25, 0.25, 0.3911], ["Se", "2c", 0.25, 0.25, 0.8015]], "relaxed_in": "r²SCAN+rVV10", "starting_structure": "a calculated one from the Alexandria database"}, "ground_state": {"method": "r²SCAN+rVV10", "program": "dft", "energy_above_hull_meV_per_atom": 0, "magnetic_order": "none"}, "notes_on_the_results": {"notes": ["The unshifted direct gap is under 0.15 eV. The dipoles grow as one over that gap, and a shift doesn't shrink them, so the absorption near the edge can be far too high. So none of the figures in these notes is given as a value.", "Optical spectrum by independent particles, in the DFT code with r²SCAN+rVV10, without excitons, local fields, phonons or spin–orbit coupling. Every transition is moved up by 0.13 eV, which makes the least direct gap 0.25 eV, as in HSE06. That is also its band gap.", "The transition across r²SCAN+rVV10's least direct gap, at a point near k = (0.48, 0, 0.01), is allowed: its Kane energy 2|p|²/m is 2.18 eV, as a mean over polarisations (3.3 across c and 0.00 along c).", "Averaged over polarisations, absorption reaches 1 per μm (10⁴ cm⁻¹) at 0.25 eV, which is at the band gap of 0.25 eV, and 10 per μm at 0.60 eV. At 589 nm (2.10 eV) it is 64 per μm.", "Some polarisation reaches 1 per μm at 0.25 eV, and at 1.19 eV all of them do, a spread of 0.94 eV. By axis, it is first reached at 0.25 eV across c and 1.19 eV along c.", "Up to 7 eV, the mean ε₂, smoothed by 0.1 eV, has peaks of 41 at 1.2 eV, 15 at 2.0 eV and 10 at 4.4 eV.", "With the ions held, the mean permittivity is 36.96 in the static limit, for a long-wave index of 6.08 and a birefringence of 4.191. At 589 nm the mean refractive index is 2.64 (2.81 across c and 3.01 along c), with a birefringence of 0.208. That photon's energy lies above the direct gap, so the index there is the real part of a complex one, and can change fast with the wavelength. The mean index doesn't rise from 656 nm to 486, where it is 2.80 and 1.71, so it has no Abbe number.", "Sunlight (AM1.5G) offers 69.0 mA/cm² above the band gap of 0.25 eV, of which a film 500 nm thick on a mirror, with no reflection at its front, absorbs 69.0. With only the radiative loss of a perfect absorber with that gap, the film's efficiency would be 3.0%.", "The shift exceeds the gap that it corrects, so the strength of the absorption near the edge is uncertain. Local fields would lower the index and the absorption most for light polarised perpendicular to its layers. If p, d or f levels of Sb form a band edge, spin–orbit coupling mixes them, which can shrink the spread between polarisations.", "The remaining notes are on the crystal's structure and ground state.", "In r²SCAN+rVV10, a gap as narrow as this crystal's is often half the real one, or less."], "on_the_method": {"known_error": "Our tests don't cover a spectrum that fails its checks."}}, "run_times": {"this_property": ["HSE06 single point with band energies, 4 runs (10 atoms, 98 k-points): from 43 s (bands at 4 k-points) to 58 s (bands at 17 k-points) on 32 vCPUs (Intel Xeon), summing to 3.3 min.", "r²SCAN+rVV10 single point with independent-particle optics, 2 runs (10 atoms, 144 k-points): 94 s (1 k-point for the optics, 38 empty bands) and 36 min (71 empty bands, k·p interpolation between the k-points) on 4 vCPUs (Intel Xeon).", "Together these used 4.3 vCPU-hours."]}}